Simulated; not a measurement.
{"formula": "GaAlN2", "space_group": "Pmc2_1", "property": "core-level binding energy in X-ray photoemission", "of": {"line": "Al 2p3/2"}, "method": {"name": "HSE06 without the valence electrons' spin–orbit coupling, with a core electron taken out of one atom in a supercell of 64 atoms, and the valence electrons relaxed (ΔSCF)", "program": "dft", "known_error": "In our tests without moments, this calculation in HSE06 missed 25 measured lines of B to Ti by 0.45 eV on average, mostly on the low side."}, "notes": ["The hole leaves the supercell charged. The DFT code adds 0.49 eV for its periodic images, with the electrons' permittivity of 4.7 to 4.9 that it gives in r²SCAN.", "Counted from the valence band's top, an energy tells as much of that top as of the atom's charge, and a spectrum that is counted from the Fermi level would lie higher.", "The energies are the calculation's own, with no measured line to set their scale. In the supercell, the DFT code's search for a lower state of the electrons was off. Satellites, vibrations and surfaces are left out.", "The remaining notes are on the crystal's structure and ground state.", "The gap in r²SCAN is typically 20 to 30% too narrow, by our tests."], "structure": {"cell": {"a": 3.145, "b": 5.438, "c": 5.093}, "sites": [["Ga", "2a", 0, 0.1683, 0], ["Al", "2b", 0.5, 0.3342, 0.4995], ["N", "2a", 0, 0.1734, 0.385], ["N", "2b", 0.5, 0.3404, 0.8712]], "relaxed_in": "r²SCAN", "starting_structure": "an ordered model of a disordered alloy, made by putting other elements into a structure from the Materials Project or the Crystallography Open Database and relaxing it with the learned potential PET-OMat"}, "values": {"binding_energy_from_the_valence_band_top_eV": 70.92, "counted_from": "the valence band's top"}, "ground_state": {"method": "r²SCAN", "program": "dft", "energy_above_hull_meV_per_atom": 3, "magnetic_order": "none"}, "notes_on_the_results": {"notes": ["The same calculation in plain r²SCAN gives 73.05 eV. Part of that difference is the core's own, and alike in all of the element's crystals."]}, "run_times": {"this_property": ["HSE06 single point (8 atoms, 64 k-points): 10 s on 16 vCPUs (AMD EPYC).", "r²SCAN DFPT permittivity and Born charges with their ground state (8 atoms, 108 k-points, further k-points of its own for the field's response): 13 s on 4 vCPUs (AMD EPYC).", "pydefect, image-charge correction: 3 s on 4 vCPUs (AMD EPYC).", "HSE06 ΔSCF core-level binding energy from a ground state and a spin-polarised core-hole run (64 atoms, 8 k-points): 15 min on 16 vCPUs (AMD EPYC).", "r²SCAN single point (8 atoms, 64 k-points): 5 s on 4 vCPUs (AMD EPYC).", "r²SCAN ΔSCF core-level binding energy from a ground state and a spin-polarised core-hole run (64 atoms, 8 k-points): 46 s on 16 vCPUs (AMD EPYC).", "Together these used 4.3 vCPU-hours."]}}